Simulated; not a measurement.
{"series": "Core levels of the products of the adsorption of CF3COOH on bare oxides", "what_changes": "the oxide", "about": "These values are gathered from the members' own records, and the series may have further members that aren't given here. A pair of members is compared in the methods that have both. The methods disagree on it if two put it in opposite orders, each by more than any stated margin, and it's otherwise too close to tell if one is within that margin. Signs are counted likewise. A percentage is null where the mean size is within the margin. Agreement between methods doesn't show that they're right.", "quantities": [{"quantity": "F 1s binding energy from the clean face's vacuum level, in eV", "methods_and_checks": ["Plane-wave PAW DFT in VASP 6.6.1, as the difference of total energies with and without a core hole, corrected on a surface for the hole's periodic images. Each functional takes the same structure, which r²SCAN+rVV10 in our DFT code relaxed, mostly from a learned potential's proposal. Each element's binding energies are tied to one measured line, so the functionals' agreement on their size shows little, and it's their changes between members that test them. The runs have a frozen core, and on our test molecules r²SCAN's 2p shifts of Al, Si, P and S were on average 6 to 7% larger than all-electron PySCF's, by up to 0.6 eV, and some metals' were off by as large a share or more. A small shift whose initial- and final-state parts nearly cancel can be off by a larger one. A member with unlike atoms of an element gives the sort that its note names. Unless the quantity names an element, that atom can be of another element from one member to the next, as the one that binds comes first. Outside metals each face has its own zero, its vacuum level, so a change of binding energy between faces includes that of their potentials, and spectra wouldn't show it as it stands. Members can differ in their site and coverage, and their own records have the known errors."], "members": [{"member": "bare α-Al₂O₃(0001)", "note": "1s of F in C2F3O2, bonded to C, and to Al of the surface; its sort is unchecked against measurements", "r²SCAN": 693.67, "HSE06": 693.67, "PBEsol": 693.59}, {"member": "bare Cu₂O(111)", "note": "1s of F in C2F3O2, bonded to C; its own record has a doubt; its sort is unchecked against measurements. Its energy was slow to settle, probably as electrons drifted into a level that the hole pulls down, so every functional's value may include some or all of that transfer.", "r²SCAN": 692.84, "HSE06": 692.9, "PBEsol": 692.81}, {"member": "bare monoclinic ZrO₂(-111)", "note": "1s of F in C2F3O2, bonded to C; its sort is unchecked against measurements", "r²SCAN": 693.02, "HSE06": 693.08, "PBEsol": 692.97}, {"member": "bare monoclinic HfO₂(-111)", "note": "1s of F in C2F3O2, bonded to C; its sort is unchecked against measurements", "r²SCAN": 693.21, "HSE06": 693.27, "PBEsol": 693.16}], "agreement": {"margin": 0.1, "all methods": {"on_each_member's_sign": {"agree": 4, "disagree": 0}, "on_each_pair's_order": {"agree": 6, "disagree": 0}}, "HSE06 against r²SCAN": {"on_each_member's_sign": {"agree": 4, "disagree": 0}, "on_each_pair's_order": {"agree": 6, "disagree": 0}, "mean_difference": 0.045, "mean_absolute_difference_as_percent_of_the_mean_size": 0.0, "mean_absolute_difference_in_changes_between_members_as_percent_of_their_mean_size": 6.7}, "PBEsol against r²SCAN": {"on_each_member's_sign": {"agree": 4, "disagree": 0}, "on_each_pair's_order": {"agree": 6, "disagree": 0}, "mean_difference": -0.0525, "mean_absolute_difference_as_percent_of_the_mean_size": 0.0, "mean_absolute_difference_in_changes_between_members_as_percent_of_their_mean_size": 5.6}}}, {"quantity": "shift from free CF3COOH's F bonded to C, in eV", "methods_and_checks": ["Plane-wave PAW DFT in VASP 6.6.1, as the difference of total energies with and without a core hole, corrected on a surface for the hole's periodic images. Each functional takes the same structure, which r²SCAN+rVV10 in our DFT code relaxed, mostly from a learned potential's proposal. Each element's binding energies are tied to one measured line, so the functionals' agreement on their size shows little, and it's their changes between members that test them. The runs have a frozen core, and on our test molecules r²SCAN's 2p shifts of Al, Si, P and S were on average 6 to 7% larger than all-electron PySCF's, by up to 0.6 eV, and some metals' were off by as large a share or more. A small shift whose initial- and final-state parts nearly cancel can be off by a larger one. A member with unlike atoms of an element gives the sort that its note names. Unless the quantity names an element, that atom can be of another element from one member to the next, as the one that binds comes first. Outside metals each face has its own zero, its vacuum level, so a change of binding energy between faces includes that of their potentials, and spectra wouldn't show it as it stands. Members can differ in their site and coverage, and their own records have the known errors."], "members": [{"member": "bare α-Al₂O₃(0001)", "note": "1s of F in C2F3O2, bonded to C, and to Al of the surface; counted from free CF3COOH's F bonded to C; its sort is unchecked against measurements", "r²SCAN": -0.9, "HSE06": -0.95, "PBEsol": -0.95}, {"member": "bare Cu₂O(111)", "note": "1s of F in C2F3O2, bonded to C; counted from free CF3COOH's F bonded to C; its own record has a doubt; its sort is unchecked against measurements. Its energy was slow to settle, probably as electrons drifted into a level that the hole pulls down, so every functional's value may include some or all of that transfer.", "r²SCAN": -1.74, "HSE06": -1.72, "PBEsol": -1.72}, {"member": "bare monoclinic ZrO₂(-111)", "note": "1s of F in C2F3O2, bonded to C; counted from free CF3COOH's F bonded to C; its sort is unchecked against measurements", "r²SCAN": -1.55, "HSE06": -1.54, "PBEsol": -1.56}, {"member": "bare monoclinic HfO₂(-111)", "note": "1s of F in C2F3O2, bonded to C; counted from free CF3COOH's F bonded to C; its sort is unchecked against measurements", "r²SCAN": -1.36, "HSE06": -1.35, "PBEsol": -1.38}], "agreement": {"margin": 0.1, "all methods": {"on_each_member's_sign": {"agree": 4, "disagree": 0}, "on_each_pair's_order": {"agree": 6, "disagree": 0}}, "HSE06 against r²SCAN": {"on_each_member's_sign": {"agree": 4, "disagree": 0}, "on_each_pair's_order": {"agree": 6, "disagree": 0}, "mean_difference": -0.0025, "mean_absolute_difference_as_percent_of_the_mean_size": 1.6, "mean_absolute_difference_in_changes_between_members_as_percent_of_their_mean_size": 7.7}, "PBEsol against r²SCAN": {"on_each_member's_sign": {"agree": 4, "disagree": 0}, "on_each_pair's_order": {"agree": 6, "disagree": 0}, "mean_difference": -0.015, "mean_absolute_difference_as_percent_of_the_mean_size": 1.8, "mean_absolute_difference_in_changes_between_members_as_percent_of_their_mean_size": 8.1}}}, {"quantity": "O 1s binding energy from the clean face's vacuum level, in eV", "methods_and_checks": ["Plane-wave PAW DFT in VASP 6.6.1, as the difference of total energies with and without a core hole, corrected on a surface for the hole's periodic images. Each functional takes the same structure, which r²SCAN+rVV10 in our DFT code relaxed, mostly from a learned potential's proposal. Each element's binding energies are tied to one measured line, so the functionals' agreement on their size shows little, and it's their changes between members that test them. The runs have a frozen core, and on our test molecules r²SCAN's 2p shifts of Al, Si, P and S were on average 6 to 7% larger than all-electron PySCF's, by up to 0.6 eV, and some metals' were off by as large a share or more. A small shift whose initial- and final-state parts nearly cancel can be off by a larger one. A member with unlike atoms of an element gives the sort that its note names. Unless the quantity names an element, that atom can be of another element from one member to the next, as the one that binds comes first. Outside metals each face has its own zero, its vacuum level, so a change of binding energy between faces includes that of their potentials, and spectra wouldn't show it as it stands. Members can differ in their site and coverage, and their own records have the known errors."], "members": [{"member": "bare α-Al₂O₃(0001)", "note": "1s of O in C2F3O2, bonded to C, and to Al of the surface; its sort is unchecked against measurements", "r²SCAN": 537.71, "HSE06": 537.68, "PBEsol": 537.72}, {"member": "bare Cu₂O(111)", "note": "1s of O in C2F3O2, bonded to C, and to Cu of the surface; its own record has a doubt; its sort is unchecked against measurements", "r²SCAN": 537.31, "HSE06": 537.26, "PBEsol": 537.36}, {"member": "bare monoclinic ZrO₂(-111)", "note": "1s of O in C2F3O2, bonded to C, and to Zr of the surface; its sort is unchecked against measurements", "r²SCAN": 537.43, "HSE06": 537.43, "PBEsol": 537.44}, {"member": "bare monoclinic HfO₂(-111)", "note": "1s of O in C2F3O2, bonded to C, and to Hf of the surface; its sort is unchecked against measurements", "r²SCAN": 537.71, "HSE06": 537.7, "PBEsol": 537.72}], "agreement": {"margin": 0.1, "all methods": {"on_each_member's_sign": {"agree": 4, "disagree": 0}, "on_each_pair's_order": {"agree": 4, "disagree": 0, "too_close_to_tell": 2}}, "HSE06 against r²SCAN": {"on_each_member's_sign": {"agree": 4, "disagree": 0}, "on_each_pair's_order": {"agree": 5, "disagree": 0, "too_close_to_tell": 1}, "mean_difference": -0.0225, "mean_absolute_difference_as_percent_of_the_mean_size": 0.0, "mean_absolute_difference_in_changes_between_members_as_percent_of_their_mean_size": 11.5}, "PBEsol against r²SCAN": {"on_each_member's_sign": {"agree": 4, "disagree": 0}, "on_each_pair's_order": {"agree": 4, "disagree": 0, "too_close_to_tell": 2}, "mean_difference": 0.02, "mean_absolute_difference_as_percent_of_the_mean_size": 0.0, "mean_absolute_difference_in_changes_between_members_as_percent_of_their_mean_size": 8.1}}}, {"quantity": "shift from free CF3COOH's O bonded to C, in eV", "methods_and_checks": ["Plane-wave PAW DFT in VASP 6.6.1, as the difference of total energies with and without a core hole, corrected on a surface for the hole's periodic images. Each functional takes the same structure, which r²SCAN+rVV10 in our DFT code relaxed, mostly from a learned potential's proposal. Each element's binding energies are tied to one measured line, so the functionals' agreement on their size shows little, and it's their changes between members that test them. The runs have a frozen core, and on our test molecules r²SCAN's 2p shifts of Al, Si, P and S were on average 6 to 7% larger than all-electron PySCF's, by up to 0.6 eV, and some metals' were off by as large a share or more. A small shift whose initial- and final-state parts nearly cancel can be off by a larger one. A member with unlike atoms of an element gives the sort that its note names. Unless the quantity names an element, that atom can be of another element from one member to the next, as the one that binds comes first. Outside metals each face has its own zero, its vacuum level, so a change of binding energy between faces includes that of their potentials, and spectra wouldn't show it as it stands. Members can differ in their site and coverage, and their own records have the known errors."], "members": [{"member": "bare α-Al₂O₃(0001)", "note": "1s of O in C2F3O2, bonded to C, and to Al of the surface; counted from free CF3COOH's O bonded to C; its sort is unchecked against measurements", "r²SCAN": -1.75, "HSE06": -1.82, "PBEsol": -1.76}, {"member": "bare Cu₂O(111)", "note": "1s of O in C2F3O2, bonded to C, and to Cu of the surface; counted from free CF3COOH's O bonded to C; its own record has a doubt; its sort is unchecked against measurements", "r²SCAN": -2.16, "HSE06": -2.24, "PBEsol": -2.12}, {"member": "bare monoclinic ZrO₂(-111)", "note": "1s of O in C2F3O2, bonded to C, and to Zr of the surface; counted from free CF3COOH's O bonded to C; its sort is unchecked against measurements", "r²SCAN": -2.04, "HSE06": -2.06, "PBEsol": -2.04}, {"member": "bare monoclinic HfO₂(-111)", "note": "1s of O in C2F3O2, bonded to C, and to Hf of the surface; counted from free CF3COOH's O bonded to C; its sort is unchecked against measurements", "r²SCAN": -1.75, "HSE06": -1.79, "PBEsol": -1.77}], "agreement": {"margin": 0.1, "all methods": {"on_each_member's_sign": {"agree": 4, "disagree": 0}, "on_each_pair's_order": {"agree": 4, "disagree": 0, "too_close_to_tell": 2}}, "HSE06 against r²SCAN": {"on_each_member's_sign": {"agree": 4, "disagree": 0}, "on_each_pair's_order": {"agree": 5, "disagree": 0, "too_close_to_tell": 1}, "mean_difference": -0.0525, "mean_absolute_difference_as_percent_of_the_mean_size": 2.7, "mean_absolute_difference_in_changes_between_members_as_percent_of_their_mean_size": 13.8}, "PBEsol against r²SCAN": {"on_each_member's_sign": {"agree": 4, "disagree": 0}, "on_each_pair's_order": {"agree": 4, "disagree": 0, "too_close_to_tell": 2}, "mean_difference": 0.0025, "mean_absolute_difference_as_percent_of_the_mean_size": 0.9, "mean_absolute_difference_in_changes_between_members_as_percent_of_their_mean_size": 12.5}}}, {"quantity": "C 1s binding energy from the clean face's vacuum level, in eV", "methods_and_checks": ["Plane-wave PAW DFT in VASP 6.6.1, as the difference of total energies with and without a core hole, corrected on a surface for the hole's periodic images. Each functional takes the same structure, which r²SCAN+rVV10 in our DFT code relaxed, mostly from a learned potential's proposal. Each element's binding energies are tied to one measured line, so the functionals' agreement on their size shows little, and it's their changes between members that test them. The runs have a frozen core, and on our test molecules r²SCAN's 2p shifts of Al, Si, P and S were on average 6 to 7% larger than all-electron PySCF's, by up to 0.6 eV, and some metals' were off by as large a share or more. A small shift whose initial- and final-state parts nearly cancel can be off by a larger one. A member with unlike atoms of an element gives the sort that its note names. Unless the quantity names an element, that atom can be of another element from one member to the next, as the one that binds comes first. Outside metals each face has its own zero, its vacuum level, so a change of binding energy between faces includes that of their potentials, and spectra wouldn't show it as it stands. Members can differ in their site and coverage, and their own records have the known errors."], "members": [{"member": "bare α-Al₂O₃(0001)", "note": "1s of C in C2F3O2, bonded to 2 O and C; its own record has a doubt; its sort is unchecked against measurements. Its energy was slow to settle, probably as electrons drifted into a level that the hole pulls down, so every functional's value may include some or all of that transfer.", "r²SCAN": 294.29, "HSE06": 294.73, "PBEsol": 294.19}, {"member": "bare Cu₂O(111)", "note": "1s of C in C2F3O2, bonded to 2 O and C; its own record has a doubt; its sort is unchecked against measurements. Its energy was slow to settle, probably as electrons drifted into a level that the hole pulls down, so every functional's value may include some or all of that transfer.", "r²SCAN": 293.03, "HSE06": 293.61, "PBEsol": 292.94}, {"member": "bare monoclinic ZrO₂(-111)", "note": "1s of C in C2F3O2, bonded to 2 O and C; its own record has a doubt; its sort is unchecked against measurements. Its energy was slow to settle, probably as electrons drifted into a level that the hole pulls down, so every functional's value may include some or all of that transfer.", "r²SCAN": 294.06, "HSE06": 294.45, "PBEsol": 293.85}, {"member": "bare monoclinic HfO₂(-111)", "note": "1s of C in C2F3O2, bonded to 2 O and C; its own record has a doubt; its sort is unchecked against measurements. Its energy was slow to settle, probably as electrons drifted into a level that the hole pulls down, so every functional's value may include some or all of that transfer.", "r²SCAN": 294.27, "HSE06": 294.66, "PBEsol": 294.06}], "agreement": {"margin": 0.1, "all methods": {"on_each_member's_sign": {"agree": 4, "disagree": 0}, "on_each_pair's_order": {"agree": 5, "disagree": 0, "too_close_to_tell": 1}}, "HSE06 against r²SCAN": {"on_each_member's_sign": {"agree": 4, "disagree": 0}, "on_each_pair's_order": {"agree": 5, "disagree": 0, "too_close_to_tell": 1}, "mean_difference": 0.45, "mean_absolute_difference_as_percent_of_the_mean_size": 0.2, "mean_absolute_difference_in_changes_between_members_as_percent_of_their_mean_size": 15.5}, "PBEsol against r²SCAN": {"on_each_member's_sign": {"agree": 4, "disagree": 0}, "on_each_pair's_order": {"agree": 5, "disagree": 0, "too_close_to_tell": 1}, "mean_difference": -0.152, "mean_absolute_difference_as_percent_of_the_mean_size": 0.1, "mean_absolute_difference_in_changes_between_members_as_percent_of_their_mean_size": 11.8}}}, {"quantity": "shift from free CF3COOH's C bonded to 2 O and C, in eV", "methods_and_checks": ["Plane-wave PAW DFT in VASP 6.6.1, as the difference of total energies with and without a core hole, corrected on a surface for the hole's periodic images. Each functional takes the same structure, which r²SCAN+rVV10 in our DFT code relaxed, mostly from a learned potential's proposal. Each element's binding energies are tied to one measured line, so the functionals' agreement on their size shows little, and it's their changes between members that test them. The runs have a frozen core, and on our test molecules r²SCAN's 2p shifts of Al, Si, P and S were on average 6 to 7% larger than all-electron PySCF's, by up to 0.6 eV, and some metals' were off by as large a share or more. A small shift whose initial- and final-state parts nearly cancel can be off by a larger one. A member with unlike atoms of an element gives the sort that its note names. Unless the quantity names an element, that atom can be of another element from one member to the next, as the one that binds comes first. Outside metals each face has its own zero, its vacuum level, so a change of binding energy between faces includes that of their potentials, and spectra wouldn't show it as it stands. Members can differ in their site and coverage, and their own records have the known errors."], "members": [{"member": "bare α-Al₂O₃(0001)", "note": "1s of C in C2F3O2, bonded to 2 O and C; counted from free CF3COOH's C bonded to 2 O and C; its own record has a doubt; its sort is unchecked against measurements. Its energy was slow to settle, probably as electrons drifted into a level that the hole pulls down, so every functional's value may include some or all of that transfer.", "r²SCAN": -2.11, "HSE06": -1.92, "PBEsol": -2.05}, {"member": "bare Cu₂O(111)", "note": "1s of C in C2F3O2, bonded to 2 O and C; counted from free CF3COOH's C bonded to 2 O and C; its own record has a doubt; its sort is unchecked against measurements. Its energy was slow to settle, probably as electrons drifted into a level that the hole pulls down, so every functional's value may include some or all of that transfer.", "r²SCAN": -3.37, "HSE06": -3.04, "PBEsol": -3.3}, {"member": "bare monoclinic ZrO₂(-111)", "note": "1s of C in C2F3O2, bonded to 2 O and C; counted from free CF3COOH's C bonded to 2 O and C; its own record has a doubt; its sort is unchecked against measurements. Its energy was slow to settle, probably as electrons drifted into a level that the hole pulls down, so every functional's value may include some or all of that transfer.", "r²SCAN": -2.34, "HSE06": -2.21, "PBEsol": -2.4}, {"member": "bare monoclinic HfO₂(-111)", "note": "1s of C in C2F3O2, bonded to 2 O and C; counted from free CF3COOH's C bonded to 2 O and C; its own record has a doubt; its sort is unchecked against measurements. Its energy was slow to settle, probably as electrons drifted into a level that the hole pulls down, so every functional's value may include some or all of that transfer.", "r²SCAN": -2.13, "HSE06": -1.99, "PBEsol": -2.18}], "agreement": {"margin": 0.1, "all methods": {"on_each_member's_sign": {"agree": 4, "disagree": 0}, "on_each_pair's_order": {"agree": 5, "disagree": 0, "too_close_to_tell": 1}}, "HSE06 against r²SCAN": {"on_each_member's_sign": {"agree": 4, "disagree": 0}, "on_each_pair's_order": {"agree": 5, "disagree": 0, "too_close_to_tell": 1}, "mean_difference": 0.197, "mean_absolute_difference_as_percent_of_the_mean_size": 7.9, "mean_absolute_difference_in_changes_between_members_as_percent_of_their_mean_size": 16.3}, "PBEsol against r²SCAN": {"on_each_member's_sign": {"agree": 4, "disagree": 0}, "on_each_pair's_order": {"agree": 5, "disagree": 0, "too_close_to_tell": 1}, "mean_difference": 0.005, "mean_absolute_difference_as_percent_of_the_mean_size": 2.4, "mean_absolute_difference_in_changes_between_members_as_percent_of_their_mean_size": 12.5}}}, {"quantity": "shift from free CF3COOH's C bonded to 3 F and C, in eV", "methods_and_checks": ["Plane-wave PAW DFT in VASP 6.6.1, as the difference of total energies with and without a core hole, corrected on a surface for the hole's periodic images. Each functional takes the same structure, which r²SCAN+rVV10 in our DFT code relaxed, mostly from a learned potential's proposal. Each element's binding energies are tied to one measured line, so the functionals' agreement on their size shows little, and it's their changes between members that test them. The runs have a frozen core, and on our test molecules r²SCAN's 2p shifts of Al, Si, P and S were on average 6 to 7% larger than all-electron PySCF's, by up to 0.6 eV, and some metals' were off by as large a share or more. A small shift whose initial- and final-state parts nearly cancel can be off by a larger one. A member with unlike atoms of an element gives the sort that its note names. Unless the quantity names an element, that atom can be of another element from one member to the next, as the one that binds comes first. Outside metals each face has its own zero, its vacuum level, so a change of binding energy between faces includes that of their potentials, and spectra wouldn't show it as it stands. Members can differ in their site and coverage, and their own records have the known errors."], "members": [{"member": "bare α-Al₂O₃(0001)", "note": "1s of C in C2F3O2, bonded to 3 F and C; counted from free CF3COOH's C bonded to 3 F and C; its own record has a doubt; its sort is unchecked against measurements. Its energy was slow to settle, probably as electrons drifted into a level that the hole pulls down, so every functional's value may include some or all of that transfer. Its values, but for PBEsol's, are from a second start, which stops sooner, with less transfer of electrons, and where a transfer is real the first may be the better.", "HSE06": -1.01, "PBEsol": -1.16}, {"member": "bare Cu₂O(111)", "note": "1s of C in C2F3O2, bonded to 3 F and C; counted from free CF3COOH's C bonded to 3 F and C; its own record has a doubt; its sort is unchecked against measurements. Its energy was slow to settle, probably as electrons drifted into a level that the hole pulls down, so every functional's value may include some or all of that transfer.", "r²SCAN": -2.12, "HSE06": -2.06, "PBEsol": -2.07}, {"member": "bare monoclinic ZrO₂(-111)", "note": "1s of C in C2F3O2, bonded to 3 F and C; counted from free CF3COOH's C bonded to 3 F and C; its sort is unchecked against measurements", "r²SCAN": -1.79, "HSE06": -1.76, "PBEsol": -1.8}, {"member": "bare monoclinic HfO₂(-111)", "note": "1s of C in C2F3O2, bonded to 3 F and C; counted from free CF3COOH's C bonded to 3 F and C; its sort is unchecked against measurements", "r²SCAN": -1.61, "HSE06": -1.57, "PBEsol": -1.62}]}, {"quantity": "shift from the substrate's own line, of a surface atom that the species has changed, in eV", "methods_and_checks": ["Plane-wave PAW DFT in VASP 6.6.1, as the difference of total energies with and without a core hole, corrected on a surface for the hole's periodic images. Each functional takes the same structure, which r²SCAN+rVV10 in our DFT code relaxed, mostly from a learned potential's proposal. Each element's binding energies are tied to one measured line, so the functionals' agreement on their size shows little, and it's their changes between members that test them. The runs have a frozen core, and on our test molecules r²SCAN's 2p shifts of Al, Si, P and S were on average 6 to 7% larger than all-electron PySCF's, by up to 0.6 eV, and some metals' were off by as large a share or more. A small shift whose initial- and final-state parts nearly cancel can be off by a larger one. A member with unlike atoms of an element gives the sort that its note names. Unless the quantity names an element, that atom can be of another element from one member to the next, as the one that binds comes first. Outside metals each face has its own zero, its vacuum level, so a change of binding energy between faces includes that of their potentials, and spectra wouldn't show it as it stands. Members can differ in their site and coverage, and their own records have the known errors."], "members": [{"member": "bare α-Al₂O₃(0001)", "note": "2p3/2 of surface Al bonded to 3 O, and to O of the species; its sort is unchecked against measurements", "r²SCAN": -0.17, "HSE06": -0.13, "PBEsol": -0.06}, {"member": "bare Cu₂O(111)", "note": "2p3/2 of surface Cu bonded to O, and to O of the species; its own record has a doubt; its sort is unchecked against measurements", "r²SCAN": 0.19, "HSE06": 0.18, "PBEsol": 0.2}, {"member": "bare monoclinic ZrO₂(-111)", "note": "3d5/2 of surface Zr bonded to 6 O, and to O of the species; its sort is unchecked against measurements", "r²SCAN": 0.01, "HSE06": 0.03, "PBEsol": 0.0}, {"member": "bare monoclinic HfO₂(-111)", "note": "4f7/2 of surface Hf bonded to 6 O, and to O of the species; its sort is unchecked against measurements", "r²SCAN": 0.03, "HSE06": 0.05, "PBEsol": 0.02}], "agreement": {"margin": 0.1, "all methods": {"on_each_member's_sign": {"agree": 1, "disagree": 0, "too_close_to_tell": 3}, "on_each_pair's_order": {"agree": 3, "disagree": 0, "too_close_to_tell": 3}}, "HSE06 against r²SCAN": {"on_each_member's_sign": {"agree": 2, "disagree": 0, "too_close_to_tell": 2}, "on_each_pair's_order": {"agree": 5, "disagree": 0, "too_close_to_tell": 1}, "mean_difference": 0.0175, "mean_absolute_difference_as_percent_of_the_mean_size": null, "mean_absolute_difference_in_changes_between_members_as_percent_of_their_mean_size": 13.6}, "PBEsol against r²SCAN": {"on_each_member's_sign": {"agree": 1, "disagree": 0, "too_close_to_tell": 3}, "on_each_pair's_order": {"agree": 3, "disagree": 0, "too_close_to_tell": 3}, "mean_difference": 0.025, "mean_absolute_difference_as_percent_of_the_mean_size": null, "mean_absolute_difference_in_changes_between_members_as_percent_of_their_mean_size": 34.5}}}]}